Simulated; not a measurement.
{"formula": "Ca4IrO6", "space_group": "R-3c", "property": "orbital make-up of the electronic states", "method": {"name": "r²SCAN, with Löwdin's projections of the states", "program": "our DFT code", "known_error": "In our tests on 61 crystals, our DFT code and VASP agreed within 0.05 eV on a centre and 1 point on a share nine times in ten, but another choice of orbitals often changes a share by 10 to 60% of itself, and typically moves a centre by 0.1 eV, or by 0.3 for an early metal's d and 0.7 for a metal's p."}, "notes": ["Our DFT code projects the states on free atoms' orbitals, made orthogonal by Löwdin's method, and our own script averages over energy, so counts and shares are approximate.", "A shell's centre is the mean energy of the middle 80% of its filled states, over all its element's atoms, and its marks are the means around their 10% and 90% points. Its count includes its share of the bonds, so a formally empty shell has one too.", "What a shell has below the lowest energy that is counted, as in the 2s bands of N, O and F, is left out, so its count can be short.", "Energies are from the Fermi level, and states are counted down to −12 eV. A shell may have gaps between its marks, so its centre is a mean and needn't be a level. Weight in a distant band can pull a mark far out, and the centre too.", "Densities of states are of both spins, and are converged to about 5%, except beside narrow peaks and in dips. Those at the Fermi level are averaged over about 0.1 eV, so beside a steep edge they take in its tail.", "The rest of the states lies in shells that aren't named, such as most elements' outer s, or in no orbital, as between the atoms. Most metals' empty p shells aren't projected on, so their neighbours' counts and shares take in part of that weight.", "The empty d shell of Ca is projected on for the shares, and not for the counts.", "The d shell of Ca is wide enough to take in part of the neighbours' states, so its weight at the Fermi level can be too high.", "These states are calculated without spin–orbit coupling, which would split Ir 5d.", "The remaining notes are on the crystal's structure and ground state.", "The ground state's two gaps alone don't show whether spin–orbit coupling has inverted the bands.", "Without a U, r²SCAN can turn an insulating oxide or halide with moments into a metal.", "The magnetic orders were compared without spin–orbit coupling, which is strong on Ir, and can change which is lowest.", "r²SCAN can give a metal moments that are too large, or that the real one lacks, and can choose the wrong order."], "caution": "The crystal's structure or ground state is in some doubt; see the notes after the results.", "structure": {"cell": {"a": 9.328, "c": 11.144}, "sites": [["Ca", "6a", 0, 0, 0.25], ["Ca", "18e", 0.3615, 0, 0.25], ["Ir", "6b", 0, 0, 0], ["O", "36f", 0.0321, 0.1918, 0.3959]], "relaxed_in": "r²SCAN", "starting_structure": "a measured one from the Crystallography Open Database"}, "values": {"filled_shells": {"Ir 5d": {"electrons_per_atom": 6.8, "centre_eV": -3.85, "lower_mark_eV": -6.2, "upper_mark_eV": -0.4}, "O 2p": {"electrons_per_atom": 5.2, "centre_eV": -3.67, "lower_mark_eV": -6.0, "upper_mark_eV": -1.8}}, "states_at_the_fermi_level_per_eV_per_atom": 0.074, "mean_states_per_eV_per_atom_in_ranges_from_the_fermi_level": {"−1.5 to 0 eV": 0.3, "−0.3 to 0 eV": 0.2, "0 to 0.3 eV": 0.25, "0 to 1.5 eV": 0.061}, "shares_at_the_fermi_level_percent": {"Ir 5d": 56, "O 2p": 37, "Ca 3d": 4, "the rest": 2}, "states_at_the_fermi_level_per_eV_per_atom_of_its_element": {"Ca 3d": 0.009, "Ir 5d": 0.46, "O 2p": 0.05}}, "ground_state": {"method": "r²SCAN", "program": "our DFT code", "energy_above_hull_meV_per_atom": 30, "magnetic_order": "ferromagnetic", "kind_of_order_is_decided_in_this_method": false}, "notes_on_the_results": {"notes": ["Within 1.5 eV of the Fermi level the density of states, per eV and atom and averaged over about 0.1 eV, is highest (0.63) at −0.45 eV. It stays above half of that from −1.08 to −0.23 eV. Within 1.5 eV of the Fermi level it is lowest (0.000) at the upper end of that range.", "The remaining notes are on the crystal's structure and ground state.", "The magnetic order is undecided, since the lowest states are too close to rank with confidence.", "A distortion to a lower symmetry strains the crystal by up to 1.0% and shifts atoms by up to 0.03 Å, which is averaged out in the structure that is given."]}, "run_times": {"this_property": ["Our DFT code, r²SCAN single point with density of states, 2 runs (22 atoms, 6×6×6 k-mesh, 10×10×10 k-mesh for the density of states, spin-polarised): 2.4 to 3.4 min each on 16 vCPUs (Intel Xeon).", "Of these, the runs added for the analysis of the shells used 39 vCPU-minutes.", "Of these, the runs added for the analysis of the Fermi level used 55 vCPU-minutes."]}}